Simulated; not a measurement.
{"formula": "C13H8ClNO3", "space_group": "P-1", "property": "spin–orbit splittings at the band edges", "method": {"name": "r²SCAN with spin–orbit coupling", "program": "dft", "known_error": "In our tests on 11 semiconductors with no atom heavier than tellurium, r²SCAN's split-off energies were typically 5% under the measured ones (in Carrier and Wei, arXiv:cond-mat/0403409), while its gaps are usually too narrow, and its spin splittings have had only one test against measurement (Sakano et al., arXiv:1205.3005)."}, "notes": ["The bands, and so the gap, were made self-consistent with spin–orbit coupling, with no atom moved.", "The crystal has an inversion, which with time reversal keeps every level twofold, so no band's spins are split.", "Coordinates of k are in the reciprocal axes of the conventional cell.", "The remaining notes are on the crystal's structure and ground state.", "In a crystal of molecules, the gap in r²SCAN+rVV10 was typically 35 to 45% narrower than by G₀W₀ in our tests."], "structure": {"cell": {"a": 7.062, "b": 8.644, "c": 10.053, "alpha": 78.62, "beta": 84.11, "gamma": 63.49}, "sites": [["C", "2i", 0.2168, 0.2757, 0.466], ["C", "2i", 0.2017, 0.9895, 0.7488], ["C", "2i", 0.2296, 0.3532, 0.3322], ["C", "2i", 0.2074, 0.8412, 0.8352], ["C", "2i", 0.2369, 0.1053, 0.4901], ["C", "2i", 0.2296, 0.9853, 0.6101], ["C", "2i", 0.2598, 0.266, 0.2245], ["C", "2i", 0.2394, 0.6889, 0.7871], ["C", "2i", 0.2731, 0.0134, 0.3815], ["C", "2i", 0.2628, 0.8323, 0.5644], ["C", "2i", 0.281, 0.095, 0.2488], ["C", "2i", 0.2454, 0.5325, 0.886], ["C", "2i", 0.2685, 0.6835, 0.6484], ["H", "2i", 0.1335, 0.5746, 0.9697], ["H", "2i", 0.1789, 0.1038, 0.7894], ["H", "2i", 0.1915, 0.3468, 0.5487], ["H", "2i", 0.2084, 0.4464, 0.8383], ["H", "2i", 0.1885, 0.8416, 0.9436], ["H", "2i", 0.2689, 0.3272, 0.1211], ["H", "2i", 0.2967, 0.5674, 0.6084], ["H", "2i", 0.4037, 0.4532, 0.9283], ["O", "2i", 0.2679, 0.1021, 0.0206], ["O", "2i", 0.2906, 0.8491, 0.425], ["O", "2i", 0.3605, 0.8515, 0.1553], ["N", "2i", 0.3056, 0.0101, 0.1335], ["Cl", "2i", 0.2077, 0.565, 0.2979]], "relaxed_in": "r²SCAN+rVV10", "starting_structure": "a measured one from the Crystallography Open Database"}, "values": {"r²SCAN_gap_without_the_coupling_eV": 2.15, "r²SCAN_gap_with_the_coupling_eV": 2.15, "valence_top_at": "near k = (0.04, −0.46, 0.13)", "conduction_bottom_at": "near k = (0.1, 0.23, −0.19)", "valence_spin_splitting_meV": 0, "valence_spin_splitting_coefficient_α_eV_Å": 0, "conduction_spin_splitting_meV": 0, "conduction_spin_splitting_coefficient_α_eV_Å": 0}, "ground_state": {"method": "r²SCAN+rVV10", "program": "dft", "energy_above_hull_meV_per_atom": 390, "magnetic_order": "none"}, "notes_on_the_results": {"notes": ["Without the coupling, neither edge is a threefold level that lies clear of the other bands, so no split-off energy is given.", "The remaining notes are on the crystal's structure and ground state.", "Its volume ends 7% smaller than in the measured structure from which it began. The calculation leaves out thermal and zero-point expansion."]}, "run_times": {"this_property": ["r²SCAN single point, 2 runs (52 atoms): 19 s (24 k-points) and 38 s (80 k-points) on 16 vCPUs (Intel Xeon).", "r²SCAN single point with band energies, 2 runs (52 atoms, 24 k-points): 39 s (bands at 93 k-points) and 57 s (bands at 56 k-points) on 16 vCPUs (Intel Xeon).", "r²SCAN+SOC single point with band energies (52 atoms, 24 k-points, with a search for the band edges over many further k-points): 62 s on 16 vCPUs (Intel Xeon).", "Together these used 57 vCPU-minutes."]}}